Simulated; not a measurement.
{"formula": "MgMoO4", "space_group": "C2/m", "property": "relaxed structure and ground state", "method": {"name": "vdW-DF2", "program": "VASP 6.6.1", "in_general": "The crystal is relaxed with density functional theory in VASP, a plane-wave PAW code, using vdW-DF2, a nonlocal van der Waals functional, with spin. DFT starts from a learned potential's guess (PET-MAD or PET-OMat) where that lies near the starting structure, and from the starting structure too where the guess goes far. A few collinear magnetic orders are tried wherever a moment survives, and the relaxation keeps the starting symmetry unless such an order lowers it. All this is at 0 K, for perfectly ordered crystals, without zero-point energy, spin–orbit coupling or a Hubbard U. VASP gives the energies, forces and stresses, and our own optimiser moves the atoms and the cell, with the stress corrected for the finite cutoff."}, "structure": {"cell": {"a": 10.483, "b": 9.481, "c": 7.146, "beta": 106.49}, "sites": [["Mg", "4g", 0, 0.1795, 0], ["Mg", "4i", 0.2016, 0, 0.3585], ["Mo", "4h", 0, 0.2522, 0.5], ["Mo", "4i", 0.2725, 0, 0.9062], ["O", "4i", 0.1409, 0, 0.0384], ["O", "4i", 0.204, 0, 0.6468], ["O", "8j", 0.043, 0.1533, 0.305], ["O", "8j", 0.133, 0.3437, 0.0267], ["O", "8j", 0.1418, 0.3568, 0.6089]], "relaxed_in": "vdW-DF2", "starting_structure": "a measured one from the Crystallography Open Database", "before_relaxation": {"space_group": "C2/m", "cell": {"a": 10.157, "b": 9.246, "c": 7.03, "beta": 105.9}, "sites": [["Mg", "4g", 0, 0.1766, 0], ["Mg", "4i", 0.1986, 0, 0.3593], ["Mo", "4h", 0, 0.2534, 0.5], ["Mo", "4i", 0.2712, 0, 0.9047], ["O", "4i", 0.1393, 0, 0.0383], ["O", "4i", 0.2003, 0, 0.6318], ["O", "8j", 0.0387, 0.1513, 0.3036], ["O", "8j", 0.1309, 0.3482, 0.0225], ["O", "8j", 0.1342, 0.3573, 0.6113]]}}, "values": {"volume_Å3_per_atom": 14.19, "density_g_per_cm3": 3.59, "formation_energy_eV_per_atom": -2.696, "band_gap_eV": 3.48, "least_direct_gap_eV": 3.48, "magnetic_order": "none"}, "measured": ["Measured at 293 K: a = 10.157 Å, b = 9.246 Å, c = 7.030 Å and β = 105.90° (Gemmi et al., Journal of Applied Crystallography, 2015; COD 2300504). The relaxed volume is 7.3% larger. In the measured cell, the relaxed fractional coordinates put every atom within 0.11 Å of its measured place."], "notes_on_the_results": {"notes": ["Relaxed MgMoO₄: space group C2/m, 24 atoms in the primitive cell, 14.19 Å³ per atom, 3.59 g/cm³", "Neighbours: Mg1 and Mg2 have 6 O at 2.05 to 2.22 Å [MgO₆ octahedron, angles 80 to 99°]. Mo1 and Mo2 have 4 O at 1.77 to 1.88 Å [MoO₄ tetrahedron, angles 105 to 119°]. O1 has 1 Mo at 1.88 Å and 3 Mg (1 at 2.19 and 2 at 2.22 Å). O2, O4 and O5 have 1 Mo at 1.77 to 1.79 Å and 1 Mg at 2.05 to 2.09 Å. O3 has 1 Mo at 1.84 Å and 2 Mg at 2.11 and 2.16 Å. The shortest Mg–Mg distance is 3.29 Å and Mg–Mo 3.52 Å.", "Formation energy: −2.696 eV per atom, from hcp Mg (space group P6_3/mmc), bcc Mo (space group Im-3m) and O₂ molecules.", "Magnetism: no moments survive from a start with parallel spins.", "Band gap (vdW-DF2): 3.48 eV, direct, at Γ. The valence bands are as high at a point near k = (0.22, 0, −0.28), to within 0.01 eV. Here k is in the reciprocal axes of the conventional cell."]}, "run_times": {"this_calculation": ["VASP, vdW-DF2 single point, 2 runs (24 atoms): 92 s (18 k-points, spin-polarised, light settings) and 2.5 min (60 k-points) on 32 vCPUs.", "The learned potential PET-OMat, finite-difference Hessian to precondition DFT's relaxation (24 atoms): 14 s on 4 vCPUs (AMD EPYC).", "VASP, vdW-DF2 relaxation (24 atoms, 18 k-points, 5 steps): 4.7 min on 32 vCPUs (AMD EPYC).", "VASP, vdW-DF2 single point with band energies (24 atoms, 36 k-points, bands at 83 k-points): 4.3 min on 32 vCPUs (AMD EPYC).", "Together these used 7.0 vCPU-hours."]}}